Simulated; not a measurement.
{"formula": "Ge7Si9", "space_group": "Pm", "property": "surface energy and band edges", "of": {"face": "(2 1 0)", "terminations": ["Ge7Si9, with Ge7Si9 at 0.80 Å beneath it as cut", "Ge7Si9, with Ge7Si9 at 0.80 Å beneath it as cut"]}, "method": {"name": "r²SCAN on a slab, with HSE06 for the band edges that are marked so", "program": "dft", "known_error": "In our tests on ten faces, ionisation energies were on average 0.4 eV off in HSE06 and 0.8 in r²SCAN, and up to 1.1 and 1.7 too low (MgO), and seven faces' affinities 0.3 and 0.4 eV off on average, and up to 0.9 and 1.2; the surface energy is untested."}, "notes": ["The band edges given are the crystal's own.", "The surface stress is rough: in our test on one face of a metal, it went from 0.8 to 1.9 N/m with the mesh and the thickness.", "The cut breaks 3.8 Ge–Si (2.39 to 2.40 Å), 2.4 Si–Si (2.37 to 2.38 Å) and 1.4 Ge–Ge (2.43 Å) bonds per nm², for the two new faces together.", "The slab's two sides end in the same planes, but their atoms may lie differently, so its energy and stress are their means, and any pair of numbers has one for each.", "The slab is bare and stoichiometric. A learned potential (PET-OMat) chose its cut and starting positions, from which r²SCAN relaxed it, with its middle held. A reconstruction may have been missed."], "caution": "Some of these results are doubtful; see the notes after them.", "structure": {"cell": {"a": 11.069, "b": 3.915, "c": 15.656, "beta": 90}, "sites": [["Ge", "1a", 0, 0, 0], ["Ge", "1a", 0.0033, 0, 0.4967], ["Ge", "1a", 0.0076, 0, 0.2487], ["Ge", "1a", 0.1261, 0, 0.6267], ["Ge", "1a", 0.1308, 0, 0.8733], ["Ge", "1a", 0.4998, 0, 0.4986], ["Ge", "1a", 0.6266, 0, 0.6267], ["Ge", "1a", 0.6306, 0, 0.3724], ["Ge", "1b", 0.253, 0.5, 0.1226], ["Ge", "1b", 0.2568, 0.5, 0.6262], ["Ge", "1b", 0.3813, 0.5, 0.2502], ["Ge", "1b", 0.3837, 0.5, 0.9964], ["Ge", "1b", 0.7574, 0.5, 0.625], ["Ge", "1b", 0.8768, 0.5, 0.2483], ["Si", "1a", 0.1286, 0, 0.1228], ["Si", "1a", 0.1329, 0, 0.3737], ["Si", "1a", 0.5038, 0, 0.7532], ["Si", "1a", 0.5066, 0, 0.2467], ["Si", "1a", 0.5094, 0, 0.9981], ["Si", "1a", 0.6292, 0, 0.123], ["Si", "1a", 0.6314, 0, 0.8745], ["Si", "1a", 1.0005, 0, 0.7511], ["Si", "1b", 0.2536, 0.5, 0.3751], ["Si", "1b", 0.2565, 0.5, 0.8725], ["Si", "1b", 0.3753, 0.5, 0.4983], ["Si", "1b", 0.3824, 0.5, 0.7516], ["Si", "1b", 0.751, 0.5, 0.1225], ["Si", "1b", 0.7534, 0.5, 0.874], ["Si", "1b", 0.7551, 0.5, 0.3749], ["Si", "1b", 0.8739, 0.5, 0.9989], ["Si", "1b", 0.8781, 0.5, 0.4972], ["Si", "1b", 0.8799, 0.5, 0.7521]], "relaxed_in": "r²SCAN", "starting_structure": "a calculated one from the Open Quantum Materials Database", "slab": {"atoms": 192, "thickness_A": 19.2, "surface_cell": {"a": 13.56, "b": 15.66, "gamma": 90.0}}}, "values": {"mean_surface_energy_J_per_m2": 1.44, "ionisation_energy_eV": [4.88, 4.88], "electron_affinity_eV": [4.22, 4.22], "ionisation_energy_hse06_eV": [5.03, 5.02], "electron_affinity_hse06_eV": [4.04, 4.04], "work_function_eV": [4.71, 4.72], "mean_tensile_surface_stress_averaged_over_directions_N_per_m": 0.3, "outer_atoms_move_out_from_slab_middle_A": [{"Ge": {"least": -0.45, "greatest": 0.53}, "Si": {"least": -0.59, "greatest": -0.46}}, {"Si": {"least": -0.57, "greatest": 0.38}, "Ge": {"least": -0.46, "greatest": 0.52}}]}, "ground_state": {"method": "r²SCAN", "program": "dft", "energy_above_hull_meV_per_atom": 9, "magnetic_order": "none"}, "notes_on_the_results": {"notes": ["The slab has no gap, because its faces have states of their own or charge passes between them. Moments or a larger reconstruction could open a gap and lower the energy.", "Broken Ge–Si, Ge–Ge and Si–Si bonds may be left dangling, and a face that rebonds can have a far lower energy and other band edges.", "HSE06 was run on a mesh that is coarse for a slab with no gap, so its band edges are less sure.", "The remaining notes are on the crystal's structure and ground state.", "At its size, the gap in r²SCAN is typically 20 to 40% too narrow, by our tests, and can be under half the real one."]}, "run_times": {"this_property": ["The learned potential PET-OMat, first guess at the structure, which DFT may not use (32 atoms): 9 s on 4 vCPUs (Intel Xeon).", "The learned potential PET-OMat, screening and relaxations of candidate slabs, 5 runs: from 41 s (at most 128 atoms, 1 face) to 10 min (at most 128 atoms, 13 faces) on 16 vCPUs, summing to 16 min.", "r²SCAN single point, 20 runs: from 17 s (32 atoms, 72 k-points) to 12 min (192 atoms, 16 k-points, cell with vacuum) on 16 vCPUs, summing to 54 min.", "r²SCAN single point (32 atoms, 12 k-points, cell with vacuum): 50 s on 4 vCPUs (Intel Xeon).", "r²SCAN relaxation in a fixed cell, 9 runs (cell with vacuum): from 42 s (32 atoms, 12 k-points, 6 steps) to 11 min (192 atoms, 9 k-points, 7 steps) on 16 vCPUs, summing to 33 min.", "r²SCAN single point with band energies, 3 runs: from 12 s (32 atoms, 36 k-points, bands at 1 k-point) to 3.4 min (64 atoms, 56 k-points, bands at 21 k-points, cell with vacuum) on 16 vCPUs, summing to 3.8 min.", "HSE06 single point with band energies (32 atoms, 18 k-points, bands at 5 k-points): 66 s on 32 vCPUs (AMD EPYC).", "HSE06 single point, 3 runs (cell with vacuum): from 2.5 min (32 atoms, 12 k-points) to 22 min (128 atoms, 4 k-points) on 16 vCPUs (Intel Xeon), summing to 28 min.", "Together these used 36 vCPU-hours.", "These runs were for 3 cuts of its faces together."]}}